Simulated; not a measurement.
{"formula": "SrTeSe3", "space_group": "Pnma", "property": "band gap under pressure", "method": {"name": "r²SCAN+rVV10, from cells of slightly less and more volume with the shape and atoms relaxed, at 0 K", "program": "dft", "known_error": "In our tests of r²SCAN on nine mostly stiff crystals without moments, the gap's dE/d ln V was on average 1.0 eV from the measured one and its dE/dP 7 meV per GPa, though a soft crystal's error per GPa can be many times that."}, "notes": ["The remaining notes are on the crystal's structure and ground state.", "The ground state's band edges weren't searched for again with spin–orbit coupling, so its gap with that may be too wide. The ground state's two gaps alone don't show whether spin–orbit coupling has inverted the bands."], "caution": "Some of these results are doubtful; see the notes after them.", "structure": {"cell": {"a": 8.624, "b": 4.186, "c": 14.919}, "sites": [["Sr", "4c", 0.0916, 0.25, 0.1743], ["Te", "4c", 0.3311, 0.25, 0.9357], ["Se", "4c", 0.1867, 0.25, 0.7819], ["Se", "4c", 0.3603, 0.25, 0.4996], ["Se", "4c", 0.4711, 0.25, 0.1231]], "relaxed_in": "r²SCAN+rVV10", "starting_structure": "a calculated one from the Alexandria database"}, "values": {"gap_slope_with_pressure_meV_per_GPa": -1.5, "gap_slope_with_log_volume_eV": 0.07, "least_direct_gap_slope_with_log_volume_eV": 0.82, "hydrostatic_bulk_modulus_GPa": 50.3}, "ground_state": {"method": "r²SCAN+rVV10", "program": "dft", "energy_above_hull_meV_per_atom": 23, "band_gap_eV": 0.17, "band_gap_with_spin_orbit_eV": 0.11, "magnetic_order": "none"}, "notes_on_the_results": {"notes": ["With 1% less and more volume (steps of 0.01 in ln V), and the shape and atoms relaxed, the pressure changes by +0.52 and −0.49 GPa, which is a bulk modulus of 50.3 GPa. Each 1% of volume changes a by 0.38%, b by 0.31% and c by 0.30%.", "The r²SCAN+rVV10 gap changes by 0 meV when squeezed and by +1 meV when stretched, so dE/d ln V is 0.07 eV and dE/dP is −1.5 meV per GPa.", "The least direct gap changes by −8 meV when squeezed and by +9 meV when stretched, so its dE/d ln V is 0.82 eV and its dE/dP is −16.3 meV per GPa.", "A slope of under 1 eV in the volume is within the method's error, so even its sign is unsure.", "Spin–orbit coupling may invert the bands, and these values, which leave it out, could then be far off.", "The remaining notes are on the crystal's structure and ground state.", "The crystal lies 23 meV per atom above another structure of this formula, one built by analogy with a form of SrBiSe₃, in space group P2_12_12_1.", "In r²SCAN+rVV10, a gap as narrow as this crystal's is often half the real one, or less."]}, "run_times": {"this_property": ["r²SCAN+rVV10 relaxation in a fixed cell, 6 runs (20 atoms, 72 k-points): from 18 s (1 step) to 53 s (6 steps) on 16 vCPUs, summing to 3.4 min.", "r²SCAN+rVV10 single point with band energies, 3 runs (20 atoms, 48 k-points): from 34 s to 45 s (both of those: bands at 82 k-points) on 16 vCPUs (Intel Xeon), summing to 2.0 min.", "Together these used 86 vCPU-minutes."]}}